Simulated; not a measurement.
{"formula": "NaTi2(PO4)3", "space_group": "R-3c", "property": "Raman spectrum", "method": {"name": "harmonic modes at Γ, from force constants, Born charges and Raman tensors by perturbation theory in r²SCAN, with Placzek's formula for a powder's areas at 532 nm and 300 K, off resonance", "program": "The DFT code, with our own scripts for the modes, their symmetries and their areas", "known_error": "In our tests on 40 insulators, half of 110 measured Raman lines were met within 1.4%, and nine in ten within 7%; the line of largest area was the one that is measured strongest in 8 of 10 crystals (whose spectra we took from memory), and no efficiency was set against a measured one."}, "notes": ["Strongest means of largest area. Widths aren't calculated, and a narrow line may stand taller.", "Only a few kinds of bond are examined in naming a mode's motion, so it may also stretch others.", "The remaining notes are on the crystal's structure and ground state.", "The gap in r²SCAN is typically 20 to 30% too narrow, by our tests."], "caution": "Some of these results are doubtful; see the notes after them.", "values": {"lines_allowed_by_symmetry": 25, "strongest_line_cm-1": 1007, "strongest_line_percent_of_area": 22, "strongest_line_efficiency_1e-9_per_cm_per_sr": 300, "total_efficiency_1e-9_per_cm_per_sr": 1300, "lines": [{"frequency_cm-1": 70, "symmetry": "Eg", "area_percent_of_strongest": 2, "kinetic_energy_and_motion": "O 91%; turns PO₄ groups"}, {"frequency_cm-1": 151, "symmetry": "Eg", "area_percent_of_strongest": 8, "kinetic_energy_and_motion": "O 59%, P 21%, Ti 20%; shifts PO₄ groups"}, {"frequency_cm-1": 161, "symmetry": "A1g", "area_percent_of_strongest": 14, "kinetic_energy_and_motion": "O 81%, Ti 17%; turns PO₄ groups"}, {"frequency_cm-1": 162, "symmetry": "Eg", "area_percent_of_strongest": 3, "kinetic_energy_and_motion": "O 85%"}, {"frequency_cm-1": 196, "symmetry": "Eg", "area_percent_of_strongest": 7, "kinetic_energy_and_motion": "Ti 41%, O 32%, P 27%"}, {"frequency_cm-1": 198, "symmetry": "A1g", "area_percent_of_strongest": 2, "kinetic_energy_and_motion": "O 46%, Ti 28%, P 26%"}, {"frequency_cm-1": 224, "symmetry": "Eg", "area_percent_of_strongest": 16, "kinetic_energy_and_motion": "O 92%; turns PO₄ groups"}, {"frequency_cm-1": 274, "symmetry": "Eg", "area_percent_of_strongest": 25, "kinetic_energy_and_motion": "O 85%"}, {"frequency_cm-1": 304, "symmetry": "A1g", "area_percent_of_strongest": 44, "kinetic_energy_and_motion": "O 64%, Ti 36%"}, {"frequency_cm-1": 336, "symmetry": "Eg", "area_percent_of_strongest": 48, "kinetic_energy_and_motion": "O 72%, Ti 23%"}, {"frequency_cm-1": 350, "symmetry": "Eg", "area_percent_of_strongest": 15, "kinetic_energy_and_motion": "O 54%, Ti 42%"}, {"frequency_cm-1": 427, "symmetry": "Eg", "area_percent_of_strongest": 16, "kinetic_energy_and_motion": "O 78%, Ti 19%; bends PO₄ groups"}, {"frequency_cm-1": 427, "symmetry": "A1g", "area_percent_of_strongest": 19, "kinetic_energy_and_motion": "O 93%; bends PO₄ groups"}, {"frequency_cm-1": 435, "symmetry": "A1g", "area_percent_of_strongest": 11, "kinetic_energy_and_motion": "O 99%; bends PO₄ groups"}, {"frequency_cm-1": 451, "symmetry": "Eg", "area_percent_of_strongest": 2, "kinetic_energy_and_motion": "O 88%; bends PO₄ groups"}, {"frequency_cm-1": 539, "symmetry": "Eg", "area_percent_of_strongest": 4, "kinetic_energy_and_motion": "O 59%, P 41%; bends PO₄ groups"}, {"frequency_cm-1": 586, "symmetry": "Eg", "area_percent_of_strongest": "<1", "kinetic_energy_and_motion": "O 62%, P 25%; bends PO₄ groups"}, {"frequency_cm-1": 595, "symmetry": "A1g", "area_percent_of_strongest": "<1", "kinetic_energy_and_motion": "O 56%, P 27%, Ti 16%; bends PO₄ groups"}, {"frequency_cm-1": 638, "symmetry": "Eg", "area_percent_of_strongest": 1, "kinetic_energy_and_motion": "O 62%, P 31%; bends PO₄ groups"}, {"frequency_cm-1": 986, "symmetry": "Eg", "area_percent_of_strongest": 26, "kinetic_energy_and_motion": "O 61%, P 38%; stretches P–O antisymmetrically"}, {"frequency_cm-1": 993, "symmetry": "Eg", "area_percent_of_strongest": 45, "kinetic_energy_and_motion": "O 62%, P 37%; stretches P–O antisymmetrically"}, {"frequency_cm-1": 1007, "symmetry": "Eg", "area_percent_of_strongest": 100, "kinetic_energy_and_motion": "O 61%, P 38%; stretches P–O antisymmetrically"}, {"frequency_cm-1": 1014, "symmetry": "A1g", "area_percent_of_strongest": 31, "kinetic_energy_and_motion": "O 60%, P 39%; stretches P–O antisymmetrically"}, {"frequency_cm-1": 1063, "symmetry": "Eg", "area_percent_of_strongest": "<1", "kinetic_energy_and_motion": "O 96%; stretches P–O symmetrically"}, {"frequency_cm-1": 1089, "symmetry": "A1g", "area_percent_of_strongest": 14, "kinetic_energy_and_motion": "O 100%; stretches P–O symmetrically"}], "optical_modes_by_where_symmetry_allows_them": {"Raman": "8A1g + 17Eg", "infrared": "9A2u + 18Eu", "neither Raman nor infrared": "9A1u + 9A2g"}, "mean_electronic_permittivity": 3.52}, "structure": {"cell": {"a": 8.541, "c": 21.722}, "sites": [["Na", "6b", 0, 0, 0], ["Ti", "12c", 0, 0, 0.1441], ["P", "18e", 0.2877, 0, 0.25], ["O", "36f", 0.0187, 0.1952, 0.1923], ["O", "36f", 0.0269, 0.1914, 0.913]], "relaxed_in": "r²SCAN", "starting_structure": "a calculated one from the Materials Project"}, "ground_state": {"method": "r²SCAN", "program": "dft", "energy_above_hull_meV_per_atom": 0, "magnetic_order": "none"}, "notes_on_the_results": {"notes": ["For the three strongest lines, the sites with at least 15% of the kinetic energy are: O2 (55%) and P (38%) in the Eg line at 1007 cm⁻¹; O2 (53%), Ti (23%) and O1 (18%) in the Eg line at 336 cm⁻¹; P (37%), O2 (36%) and O1 (26%) in the Eg line at 993 cm⁻¹. An element's sites are numbered in the structure's order.", "With a least direct gap of only 3.01 eV in r²SCAN, the Raman strengths are rough, and in our test a gap of 1.2 eV gave ZnO the wrong strongest line. They grow fast as a gap narrows, so any error in the gap shows in them, and a laser of 2.33 eV that is near the real gap, or above it, gives other strengths, by resonance.", "A separate calculation of its harmonic spectrum, by frozen waves, found no imaginary mode at its own wavevectors.", "The remaining notes are on the crystal's structure and ground state.", "Learned potentials relaxed some other structures of this formula and put them higher, and DFT didn't calculate them, so one may still be lower."]}, "run_times": {"this_property": ["r²SCAN DFPT Γ-point phonons, permittivity and Born charges with their ground state (36 atoms, 3×3×3 k-mesh, further k-points of its own for the field's response): 3.2 min on 4 vCPUs (Intel Xeon 6975P-C).", "r²SCAN DFPT Raman tensors and χ⁽²⁾ with their ground state (36 atoms, 2×2×2 k-mesh, 3×3×3 k-mesh for the density and further k-points of its own for the field's response): 99 s on 16 vCPUs (AMD EPYC).", "Together these used 39 vCPU-minutes."]}}